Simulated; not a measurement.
{"material": "amorphous Si₀.₈B₀.₂O₁.₉ on Si", "family": "amorphous insulators on silicon, germanium and other cubic channels", "design": {"channel": "Si", "host": "Si", "guest": "B", "share": 0.2, "nitrogen": 0}, "what": "one cell of amorphous Si₀.₈B₀.₂O₁.₉", "formula": "B8O76Si32", "method": "Quenched from the melt with the learned potential PET-MAD, which also gave the vibrations, and relaxed with its cell in r²SCAN (our DFT code). The gap with vibrations is from one snapshot, so its difference from the gap at rest is noisy. A gap is at Γ. It passes over one filled level for every 20 anions, and up to as many empty ones that are spread over fewer than ten atoms. The optical permittivity is from r²SCAN in VASP.", "check_against_measurements": {"summary": "This method failed its check, against internal photoemission from one group on 12 channels and photoemission from seven groups on silicon. Between channels, a change in the insulator's conduction edge over the channel's valence edge was 0.68 eV off (root mean square), where 0.5 was allowed and predicting no change gives 0.70. A change of insulator was 0.69 eV off for electrons, against 0.64, and 0.87 for holes, against 0.92. Without silica, both were about twice as far off as predicting no change. Against internal photoemission, the conduction edges of insulators other than silica lay 0.5 eV too low on silicon, on average, and 0.5 eV too high on germanium. Barriers for holes were 0.7 eV too high on average, and Al₂O₃'s and HfO₂'s on silicon 0.9 to 2.3 eV too high. Nine of the alloy channels weren't compared, SiGe among them. The channel's gap, which the barrier for electrons subtracts, is unchecked, as are the density, the permittivity and the bonds.", "properties": {}}, "caveats": ["By our own rule, a cell is partly crystallised if its cations' strongest Bragg peak is over half a perfect crystal's. Glassy ones have 0.15 to 0.4 of it, and some lie between.", "The hybrid's gaps of these glasses can miss those of real films by about 2 eV either way. Silica's is 9.9 eV against a measured 8.9 (Afanas'ev and Stesmans, 2000)."], "quench_ps": 13.8, "partly_crystallised": false, "density_g_cm3": 2.188, "optical_permittivity_zz": 2.143, "gap_ev": {"r2scan": 6.309, "hse06": 7.433, "dielectric_dependent_pbe0": 10.487, "dielectric_dependent_pbe0_with_vibrations": 9.991}, "cations": {"B": {"anions_around": 2.875, "median_bond_angstrom": 1.366}, "Si": {"anions_around": 4.0, "median_bond_angstrom": 1.623}}, "largest_force_left_ev_angstrom": 0.03, "structure_from_learned_potential": {"lattice_angstrom": [[11.845, 0.0, 0.0], [0.0, 11.845, 0.0], [0.0, 0.0, 11.845]], "sites_fractional": [["O", 0.2098, 0.4023, 0.1211], ["O", 0.3229, 0.1324, 0.5821], ["O", 0.9029, 0.581, 0.5034], ["O", 0.7607, 0.2402, 0.7327], ["Si", 0.2779, 0.7964, 0.7299], ["Si", 0.0871, 0.9239, 0.6918], ["B", 0.4419, 0.4456, 0.4718], ["Si", 0.893, 0.4431, 0.5158], ["O", 0.3713, 0.192, 0.3751], ["O", 0.6426, 0.3411, 0.4612], ["O", 0.9455, 0.0054, 0.9293], ["Si", 0.4813, 0.0047, 0.0423], ["O", 0.7395, 0.0835, 0.5708], ["O", 0.0163, 0.4901, 0.9885], ["B", 0.2702, 0.1193, 0.91], ["Si", 0.0441, 0.8112, 0.1439], ["B", 0.8607, 0.6605, 0.5682], ["O", 0.2115, 0.1562, 0.1955], ["O", 0.1475, 0.6878, 0.4303], ["Si", 0.1473, 0.4076, 0.2421], ["O", 0.1339, 0.1492, 0.4611], ["Si", 0.0584, 0.0333, 0.001], ["O", 0.5894, 0.9343, 0.0824], ["Si", 0.8461, 0.3451, 0.743], ["O", 0.2074, 0.587, 0.0466], ["O", 0.2373, 0.3629, 0.3345], ["Si", 0.3623, 0.312, 0.3122], ["O", 0.6919, 0.3654, 0.2383], ["O", 0.727, 0.5838, 0.2363], ["O", 0.1216, 0.4828, 0.6936], ["O", 0.4259, 0.9892, 0.4585], ["O", 0.088, 0.9255, 0.0817], ["O", 0.485, 0.9349, 0.8036], ["Si", 0.0747, 0.3627, 0.6525], ["O", 0.4466, 0.4083, 0.3602], ["O", 0.6141, 0.508, 0.0602], ["O", 0.3453, 0.1032, 0.8207], ["O", 0.5243, 0.097, 0.9497], ["O", 0.9386, 0.1141, 0.4861], ["Si", 0.8719, 0.9498, 0.8275], ["Si", 0.8745, 0.8518, 0.3402], ["Si", 0.7101, 0.1164, 0.7024], ["O", 0.6227, 0.79, 0.2342], ["Si", 0.5703, 0.6046, 0.9703], ["O", 0.3034, 0.1926, 0.9936], ["O", 0.331, 0.8691, 0.6269], ["O", 0.7428, 0.7718, 0.0506], ["O", 0.8221, 0.4512, 0.0811], ["Si", 0.8811, 0.4885, 0.9641], ["O", 0.0912, 0.8274, 0.5958], ["Si", 0.3283, 0.1756, 0.1265], ["Si", 0.7332, 0.318, 0.3613], ["Si", 0.7098, 0.4752, 0.155], ["O", 0.1178, 0.5377, 0.2719], ["O", 0.3576, 0.4616, 0.0068], ["O", 0.0186, 0.1097, 0.3032], ["O", 0.3646, 0.7805, 0.8348], ["O", 0.1664, 0.0661, 0.9191], ["Si", 0.4145, 0.1225, 0.4829], ["B", 0.2581, 0.4834, 0.0582], ["O", 0.2958, 0.5014, 0.8226], ["Si", 0.0863, 0.6097, 0.9855], ["O", 0.9785, 0.3104, 0.735], ["Si", 0.187, 0.6532, 0.3034], ["O", 0.0258, 0.7152, 0.0475], ["O", 0.3961, 0.9133, 0.982], ["O", 0.1144, 0.6349, 0.8545], ["O", 0.4098, 0.5526, 0.4941], ["Si", 0.3464, 0.8832, 0.4921], ["O", 0.132, 0.0469, 0.6561], ["O", 0.4707, 0.3686, 0.5531], ["O", 0.5633, 0.6387, 0.3704], ["Si", 0.1114, 0.8156, 0.4634], ["Si", 0.8081, 0.0846, 0.4503], ["O", 0.3915, 0.2837, 0.1821], ["O", 0.8234, 0.8273, 0.8586], ["B", 0.0306, 0.1246, 0.4174], ["O", 0.7614, 0.1838, 0.3654], ["O", 0.3255, 0.6359, 0.3029], ["O", 0.5735, 0.122, 0.7314], ["O", 0.8404, 0.3937, 0.4013], ["Si", 0.6756, 0.6885, 0.3072], ["B", 0.417, 0.874, 0.8752], ["Si", 0.4278, 0.6503, 0.3982], ["B", 0.3775, 0.5072, 0.9028], ["Si", 0.1954, 0.5718, 0.7638], ["Si", 0.4827, 0.0718, 0.8209], ["O", 0.4791, 0.5541, 0.883], ["O", 0.1428, 0.7584, 0.2255], ["O", 0.4125, 0.7741, 0.4484], ["O", 0.5293, 0.7137, 0.0454], ["Si", 0.6194, 0.8033, 0.1003], ["O", 0.9908, 0.8494, 0.4118], ["O", 0.0487, 0.3134, 0.2302], ["Si", 0.7754, 0.722, 0.9264], ["O", 0.7852, 0.7484, 0.3679], ["O", 0.1725, 0.2704, 0.6452], ["O", 0.8223, 0.7327, 0.6304], ["O", 0.2212, 0.8955, 0.4338], ["O", 0.8637, 0.6194, 0.9297], ["B", 0.5509, 0.2943, 0.5111], ["O", 0.0167, 0.3874, 0.5301], ["O", 0.7669, 0.0276, 0.789], ["O", 0.6622, 0.6577, 0.8832], ["O", 0.8337, 0.4093, 0.863], ["Si", 0.0767, 0.1806, 0.2015], ["O", 0.1729, 0.8687, 0.7833], ["O", 0.5348, 0.1806, 0.5136], ["Si", 0.1883, 0.1482, 0.5873], ["O", 0.9577, 0.9379, 0.7242], ["O", 0.8086, 0.9675, 0.3773], ["O", 0.0256, 0.14, 0.0819], ["O", 0.8219, 0.4241, 0.632], ["O", 0.9258, 0.8387, 0.2115], ["O", 0.246, 0.6711, 0.6857], ["O", 0.411, 0.0663, 0.141]]}, "structure_after_r2scan": {"lattice_angstrom": [[11.578, -0.204, 0.295], [-0.204, 11.738, -0.161], [0.295, -0.161, 12.307]], "sites_fractional": [["O", 0.2174, 0.387, 0.124], ["O", 0.3167, 0.1227, 0.5741], ["O", 0.9009, 0.5974, 0.517], ["O", 0.7634, 0.2411, 0.7246], ["Si", 0.2889, 0.8008, 0.7131], ["Si", 0.0837, 0.9174, 0.6841], ["B", 0.4352, 0.4549, 0.4546], ["Si", 0.9011, 0.4589, 0.5294], ["O", 0.3802, 0.1936, 0.3775], ["O", 0.6435, 0.3627, 0.4635], ["O", 0.9311, 0.9952, 0.9349], ["Si", 0.4836, 0.9904, 0.0396], ["O", 0.7335, 0.0787, 0.5724], ["O", 0.0112, 0.4916, 0.9639], ["B", 0.2668, 0.1133, 0.9163], ["Si", 0.0436, 0.8049, 0.1412], ["B", 0.8434, 0.6762, 0.5721], ["O", 0.2045, 0.1456, 0.1954], ["O", 0.1455, 0.6957, 0.4136], ["Si", 0.1505, 0.3998, 0.2425], ["O", 0.1372, 0.1376, 0.4503], ["Si", 0.046, 0.0257, 0.0027], ["O", 0.5917, 0.9354, 0.0925], ["Si", 0.8444, 0.3517, 0.742], ["O", 0.1967, 0.5691, 0.0542], ["O", 0.2382, 0.354, 0.3282], ["Si", 0.3673, 0.3057, 0.3077], ["O", 0.7164, 0.374, 0.2534], ["O", 0.7513, 0.5959, 0.2351], ["O", 0.1534, 0.4718, 0.7125], ["O", 0.4461, 0.9973, 0.4537], ["O", 0.0824, 0.9194, 0.0754], ["O", 0.4923, 0.932, 0.7998], ["Si", 0.084, 0.3702, 0.6544], ["O", 0.4505, 0.4106, 0.3487], ["O", 0.6051, 0.5016, 0.1001], ["O", 0.3463, 0.0967, 0.8293], ["O", 0.5276, 0.0851, 0.9509], ["O", 0.9362, 0.1253, 0.4868], ["Si", 0.8604, 0.9428, 0.8311], ["Si", 0.8811, 0.8586, 0.3455], ["Si", 0.7119, 0.1142, 0.7011], ["O", 0.6567, 0.8101, 0.2465], ["Si", 0.5546, 0.5969, 0.0217], ["O", 0.3024, 0.182, 0.0006], ["O", 0.3542, 0.8674, 0.6136], ["O", 0.7479, 0.7744, 0.0551], ["O", 0.8182, 0.4577, 0.0722], ["Si", 0.8725, 0.4933, 0.9541], ["O", 0.0835, 0.8212, 0.5873], ["Si", 0.3258, 0.1624, 0.1264], ["Si", 0.7446, 0.329, 0.3739], ["Si", 0.7199, 0.4791, 0.1677], ["O", 0.1203, 0.5308, 0.2711], ["O", 0.2815, 0.4229, 0.9441], ["O", 0.0104, 0.1037, 0.3054], ["O", 0.363, 0.7782, 0.8186], ["O", 0.1571, 0.0629, 0.921], ["Si", 0.4199, 0.1289, 0.4821], ["B", 0.2326, 0.4584, 0.0414], ["O", 0.349, 0.54, 0.8007], ["Si", 0.0926, 0.6067, 0.9803], ["O", 0.9795, 0.3216, 0.734], ["Si", 0.1872, 0.6544, 0.2911], ["O", 0.0246, 0.7071, 0.0464], ["O", 0.4119, 0.8879, 0.9759], ["O", 0.1468, 0.6379, 0.8611], ["O", 0.3993, 0.5623, 0.4715], ["Si", 0.3617, 0.8888, 0.4844], ["O", 0.1112, 0.0453, 0.6437], ["O", 0.4569, 0.3855, 0.5381], ["O", 0.5665, 0.6397, 0.3493], ["Si", 0.1151, 0.822, 0.4593], ["Si", 0.8042, 0.09, 0.4544], ["O", 0.398, 0.2676, 0.1826], ["O", 0.786, 0.827, 0.8583], ["B", 0.029, 0.1222, 0.414], ["O", 0.7595, 0.1918, 0.3795], ["O", 0.3283, 0.6402, 0.2863], ["O", 0.5742, 0.1243, 0.7372], ["O", 0.8567, 0.3993, 0.419], ["Si", 0.6908, 0.6965, 0.3079], ["B", 0.4241, 0.8637, 0.8665], ["Si", 0.4281, 0.6557, 0.3773], ["B", 0.3613, 0.5016, 0.9017], ["Si", 0.2239, 0.5782, 0.7618], ["Si", 0.4851, 0.0679, 0.8265], ["O", 0.443, 0.5411, 0.9695], ["O", 0.1444, 0.7543, 0.2136], ["O", 0.4209, 0.7826, 0.4244], ["O", 0.5304, 0.7112, 0.0968], ["Si", 0.6296, 0.8099, 0.1207], ["O", 0.001, 0.8688, 0.4083], ["O", 0.0443, 0.3066, 0.2323], ["Si", 0.7588, 0.7188, 0.9329], ["O", 0.7944, 0.75, 0.3816], ["O", 0.167, 0.2676, 0.6261], ["O", 0.7914, 0.7482, 0.6257], ["O", 0.2317, 0.9034, 0.441], ["O", 0.8554, 0.624, 0.9191], ["B", 0.5461, 0.3139, 0.5102], ["O", 0.0304, 0.418, 0.5451], ["O", 0.7728, 0.0307, 0.7823], ["O", 0.6389, 0.643, 0.9204], ["O", 0.8195, 0.4102, 0.8607], ["Si", 0.0678, 0.1717, 0.2028], ["O", 0.1832, 0.8778, 0.7607], ["O", 0.5336, 0.1991, 0.5226], ["Si", 0.1801, 0.1419, 0.5745], ["O", 0.9581, 0.9121, 0.7406], ["O", 0.8094, 0.9725, 0.3805], ["O", 0.014, 0.1295, 0.0892], ["O", 0.8233, 0.4343, 0.6405], ["O", 0.9284, 0.8345, 0.2186], ["O", 0.2478, 0.6745, 0.6719], ["O", 0.3995, 0.0477, 0.1321]]}, "run_times": ["r²SCAN and HSE06 on the channel's crystal in our DFT code (8 atoms): 26 s on 16 vCPUs (Intel Xeon).", "melt, quench and vibrations of the glass with PET-MAD, 6 runs (116 atoms): 1,017 to 2,958 s each on 4 vCPUs (AMD EPYC, Intel Xeon).", "r²SCAN relaxation of the glass in our DFT code, 6 runs (116 atoms): 87 to 425 s each on 16 vCPUs (AMD EPYC, Intel Xeon).", "levels of the glass in our DFT code, once with HSE06 and twice with dielectric-dependent PBE0, 6 runs (116 atoms): 215 to 599 s each on 16 vCPUs (AMD EPYC, Intel Xeon).", "melt and quench of the insulator on the channel with PET-MAD, 10 runs (220 atoms): 550 to 1,357 s each on 16 vCPUs (AMD EPYC, Intel Xeon).", "r²SCAN relaxation of the stack in our DFT code, 10 runs (220 atoms): 122 to 231 s each on 16 vCPUs (Intel Xeon)."]}